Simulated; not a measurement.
{"formula": "Cs3Rb2KF6", "space_group": "C2/m", "property": "refractive index and optical absorption", "method": {"name": "r²SCAN by independent particles, moved to HSE06's gap, without excitons, local fields, phonons or spin–orbit coupling", "program": "dft", "known_error": "In our tests on 54 crystals with direct gaps over 1.2 eV, it missed the refractive index measured below the gap by 3% on average, while Abbe numbers were about a quarter too high, and absorption near the edge was often only half the measured."}, "notes": ["The onsets rest on HSE06's gap, which is too narrow in such halides, and leave out excitons, which lower a real edge and so take back part of that error. In our tests on five, that gap lay from 1.5 eV under the measured edge of absorption to 0.3 above it.", "The remaining notes are on the crystal's structure and ground state.", "The gap of a halide in r²SCAN is typically 25 to 35% too narrow, by our tests."], "values": {"refractive_index_at_long_wavelengths": 1.48, "electronic_permittivity": 2.2, "refractive_index_at_589_nm": 1.49, "birefringence_at_long_wavelengths": 0.003, "birefringence_at_589_nm": 0.003, "abbe_number": 82, "onset_of_direct_absorption_at_1_per_μm_eV": 7.74, "onset_above_band_gap_eV": 0.23, "onset_of_direct_absorption_at_10_per_μm_eV": 8.49, "direct_absorption_at_589_nm_per_μm": 0, "efficiency_of_an_ideal_solar_cell_0.5_μm_thick_by_direct_absorption_percent": 0.0}, "structure": {"cell": {"a": 7.062, "b": 12.229, "c": 7.083, "beta": 109.41}, "sites": [["Cs", "2a", 0, 0, 0], ["Cs", "4g", 0, 0.3324, 0], ["Rb", "4h", 0, 0.1665, 0.5], ["K", "2d", 0, 0.5, 0.5], ["F", "4i", 0.2533, 0, 0.7294], ["F", "8j", 0.2374, 0.3385, 0.7277]], "relaxed_in": "r²SCAN", "starting_structure": "a calculated one from the Alexandria database"}, "ground_state": {"method": "r²SCAN", "program": "dft", "energy_above_hull_meV_per_atom": 13, "magnetic_order": "none"}, "notes_on_the_results": {"notes": ["Every transition is moved up by 1.18 eV, which makes the least direct gap 7.55 eV, as in HSE06. The band gap in HSE06 is 7.51 eV, and without phonons nothing is absorbed between the two.", "The transition across r²SCAN's least direct gap, at Γ, is forbidden or nearly so: its Kane energy 2|p|²/m is under 0.01 eV. The first transition at that point whose mean Kane energy is 1 eV or more lies 0.19 eV higher.", "The polarisations' onsets lie close together: their spread, from where one reaches 1 per μm to where all do, is 0.04 eV.", "Up to 15 eV, the mean ε₂, smoothed by 0.1 eV, has peaks of 1.7 at 10.5 eV, 1.5 at 11.5 eV, 1.5 at 12.2 eV and 2.8 at 13.8 eV."]}, "run_times": {"this_property": ["HSE06 single point with band energies (12 atoms, 3×3×3 k-mesh, bands at 6 k-points): 19 s on 16 vCPUs (Intel Xeon).", "r²SCAN single point with independent-particle optics (12 atoms, 63 k-points, 106 bands, k·p interpolation between the k-points): 2.2 min on 4 vCPUs (Intel Xeon).", "r²SCAN single point with independent-particle optics (12 atoms, 63 k-points, 1 k-point for the optics, 34 empty bands): 25 s on 4 vCPUs (Intel Xeon).", "Together these used 15 vCPU-minutes."]}}